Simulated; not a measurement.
{"formula": "Nb3Zn2N", "space_group": "P4_132", "property": "Bader charges", "method": {"name": "r²SCAN, with Bader's analysis of the density", "program": "our DFT code", "known_error": "In our tests on over 100 crystals, our DFT code's and VASP's mean charges of an element differed by 0.01 e in the median, and by about 0.3 e at most, in perchlorates, where our DFT code's match a calculation with all the electrons."}, "notes": ["A Bader charge is not an oxidation state: in a salt it's usually smaller, and in an alloy it also counts how the atoms share the space.", "Our own script averages the atoms' charges, and gives any maximum of the density on a bond between two like atoms of a non-metal or metalloid to those atoms.", "Electrons between the atoms, as in an electride, count as an atom's unless the density has a maximum there."], "structure": {"cell": {"a": 6.977}, "sites": [["Nb", "12d", 0.125, 0.2077, 0.4577], ["Zn", "8c", 0.0719, 0.0719, 0.0719], ["N", "4a", 0.375, 0.375, 0.375]], "relaxed_in": "r²SCAN", "starting_structure": "a calculated one from the Alexandria database"}, "values": {"mean_charges_e": {"Nb": 0.93, "Zn": -0.51, "N": -1.76}, "mean_basin_volumes_Å3": {"Nb": 14.8, "Zn": 15.2, "N": 10.1}}, "ground_state": {"method": "r²SCAN", "program": "our DFT code", "energy_above_hull_meV_per_atom": 0, "magnetic_order": "none"}, "run_times": {"this_property": ["Our DFT code, r²SCAN single point with Bader charges (24 atoms, 256 k-points): 61 s on 4 vCPUs (AMD EPYC)."]}}